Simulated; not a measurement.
{"formula": "Pd2SnS3", "space_group": "P-3m1", "property": "Bader charges", "method": {"name": "r²SCAN, with Bader's analysis of the density", "program": "our DFT code", "known_error": "In our tests on over 100 crystals, our DFT code's and VASP's mean charges of an element differed by 0.01 e in the median, and by about 0.3 e at most, in perchlorates, where our DFT code's match a calculation with all the electrons."}, "notes": ["Sites are numbered by element in the order of the structure's list, and are given only where an element's atoms differ by 0.05 e or more.", "A Bader charge is not an oxidation state: in a salt it's usually smaller, and in an alloy it also counts how the atoms share the space.", "Our own script averages the atoms' charges, and gives any maximum of the density on a bond between two like atoms of a non-metal or metalloid to those atoms.", "Electrons between the atoms, as in an electride, count as an atom's unless the density has a maximum there.", "The values leave out spin–orbit coupling.", "The remaining notes are on the crystal's structure and ground state.", "r²SCAN can give a metal moments that are too large, or that the real one lacks, and can choose the wrong order."], "values": {"mean_charges_e": {"Pd": 0.3, "Sn": 1.03, "S": -0.55}, "charges_of_unlike_sites_e": {"Pd1": 0.48, "Pd2": 0.24}, "mean_basin_volumes_Å3": {"Pd": 16.6, "Sn": 20.4, "S": 20.9}}, "structure": {"cell": {"a": 7.326, "c": 5.004}, "sites": [["Pd", "1a", 0, 0, 0], ["Pd", "3e", 0.5, 0, 0], ["Sn", "2d", "1/3", "2/3", 0.3989], ["S", "6i", 0.1765, 0.8235, 0.7608]], "relaxed_in": "r²SCAN", "starting_structure": "a calculated one from the Alexandria database"}, "ground_state": {"method": "r²SCAN", "program": "our DFT code", "energy_above_hull_meV_per_atom": 115, "magnetic_order": "ferromagnetic"}, "run_times": {"this_property": ["Our DFT code, r²SCAN single point with Bader charges (12 atoms, 480 k-points, spin-polarised): 25 s on 16 vCPUs (Intel Xeon)."]}}